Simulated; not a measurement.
{"formula": "Gd3NbO7", "space_group": "Cmcm", "property": "relaxed structure and formation energy", "method": {"name": "r²SCAN", "program": "dft", "known_error": "On oxides and halides in our tests, it missed measured formation enthalpies by 0.07 eV per atom and volumes by 1% on average. Its competing phases and elements may have used one too. Put on one zero, their energies agreed within 0.13 meV per atom in nine of ten, but about one magnetic run in fifty ended in another state."}, "notes": ["A learned potential took the relaxation's first steps, and DFT finished it. No distortion of lower symmetry was looked for, except any that an order of spins or orbitals brings, so the crystal may be unstable against one.", "The hull is built from a list of measured and predicted phases of these elements, in the same method. Most of those were relaxed by a learned potential and then loosely by DFT, which in a few left the potential's cell as it was.", "In our tests the cohesive energies of 22 transition metals missed by 0.4 eV per atom on average, and a compound carries its elements' errors in proportion.", "A label such as Gd1 counts that element's sites, in the structure's order.", "A crystal with this formula and space group has been made, but this one began from another, predicted structure, and needn't have the same arrangement of atoms.", "The formation energy is relative to ferromagnetic hcp Gd, bcc Nb and O₂ molecules.", "The relaxed crystal is itself among the listed phases, one from the Materials Project.", "The gap in r²SCAN is typically 20 to 30% too narrow, by our tests.", "r²SCAN can choose the wrong magnetic order, or give one to a crystal that really has none."], "caution": "Some of these results are doubtful; see the notes after them.", "values": {"formation_energy_eV_per_atom": -3.544, "energy_above_hull_meV_per_atom": 16, "cohesive_energy_eV_per_atom": 7.03, "band_gap_eV": 2.95, "gap_is_direct": false, "least_direct_gap_eV": 3.14, "density_g_per_cm3": 7.57, "volume_Å3_per_atom": 13.49, "magnetic_order": "ferrimagnetic", "kind_of_order_is_decided_in_this_method": false, "net_moment_μB_per_formula_unit": 7.0, "dimensions_of_bonding": 3, "is_polar": false, "nearest_neighbours_Å": {"Nb–O": 1.97, "Gd–O": 2.23}, "neighbours": {"Gd1": "8 O (4 at 2.36 and 4 at 2.67 Å) [GdO₈ cube]", "Gd2": "7 O at 2.23 to 2.62 Å [distorted GdO₇ pentagonal bipyramid; 2 more O at 3.51 Å]", "Nb": "6 O (2 at 1.97 and 4 at 1.98 Å) [NbO₆ octahedron, angles 86 to 94°]", "O1": "2 Nb at 1.97 Å (147° apart) and 2 Gd at 2.62 Å", "O2": "4 Gd (1 at 2.23, 1 at 2.27 and 2 at 2.36 Å)", "O3": "1 Nb at 1.98 Å and 3 Gd (1 at 2.35, 1 at 2.41 and 1 at 2.67 Å)"}, "shortest_distances_of_other_pairs_Å": {"Gd–Nb": 3.44, "Gd–Gd": 3.71, "Nb–Nb": 3.77}, "lowest_mixture_of_other_formulas": [{"formula": "GdNbO4", "space_group": "C2/c", "share_of_atoms": 0.545, "formation_energy_eV_per_atom": -3.412, "structure_is_from": "the Materials Project"}, {"formula": "Gd2O3", "space_group": "Ia-3", "share_of_atoms": 0.455, "formation_energy_eV_per_atom": -3.722, "structure_is_from": "the Materials Project"}], "energy_above_that_mixture_meV_per_atom": 8}, "structure": {"cell": {"a": 10.696, "b": 7.357, "c": 7.545}, "sites": [["Gd", "4a", 0, 0, 0], ["Gd", "8g", 0.2278, 0.292, 0.25], ["Nb", "4b", 0, 0.5, 0], ["O", "4c", 0, 0.4233, 0.25], ["O", "8g", 0.1317, 0.0226, 0.25], ["O", "16h", 0.1281, 0.3093, 0.5361]], "relaxed_in": "r²SCAN", "before_relaxation": {"source": "a calculated one from the Alexandria database", "space_group": "Cmcm", "cell": {"a": 10.772, "b": 7.439, "c": 7.623}, "sites": [["Gd", "4a", 0, 0, 0], ["Gd", "8g", 0.2287, 0.2894, 0.25], ["Nb", "4b", 0, 0.5, 0], ["O", "4c", 0, 0.4234, 0.25], ["O", "8g", 0.1319, 0.0217, 0.25], ["O", "16h", 0.1288, 0.3076, 0.5355]]}}, "notes_on_the_results": {"notes": ["Through its 8 O, Gd1 shares edges with 10 Gd and 2 Nb. Through its 7 O, Gd2 shares edges with 6 Gd and 2 Nb, and corners with 3 Gd and 2 Nb. Through its 6 O, Nb shares edges with 6 Gd, and corners with 4 Gd and 2 Nb (Nb–O–Nb 147°).", "The crystal lies 16 meV per atom above another structure of this formula, one from the Materials Project in space group C222_1. That structure has a formation energy of −3.560 eV per atom and 13.8 Å³ per atom, and is listed with 22 atoms in its primitive cell. On its own mesh of k-points, that structure's gap is 3.2 eV in r²SCAN (a full calculation may find another magnetic order, and a gap that differs by about 1 eV). The Materials Project or the COD lists a sample in that space group.", "The magnetic order is undecided, since the lowest states are too close to rank with confidence.", "The gap depends on the order: in r²SCAN and on the same k-points, another state, with opposed spins and no net moment, has a gap that is 0.24 eV wider.", "The band gap runs from the top of the valence bands at the zone-boundary point k = (1, 0, 0) in the majority spin to the bottom of the conduction bands at Γ in the other. The least direct gap within one spin lies at the zone-boundary point k = (1, 0, 0). Here k is in the reciprocal axes of the conventional cell."]}, "run_times": {"relaxation_and_ground_state": ["The learned potential PET-OMat, first guess at the structure, which DFT may not use (22 atoms): 11 s on 4 vCPUs (AMD EPYC).", "r²SCAN single point, 12 runs (22 atoms, spin-polarised): from 19 s to 41 s (both of those: 36 k-points, light settings) on 4 vCPUs (AMD EPYC), summing to 5.7 min.", "r²SCAN single point, 10 runs (spin-polarised): from 13 s (22 atoms, 36 k-points, light settings) to 39 s (22 atoms, 128 k-points) on 16 vCPUs (AMD EPYC), summing to 3.9 min.", "r²SCAN relaxation (22 atoms, 36 k-points, spin-polarised, 6 steps): 21 s on 16 vCPUs (AMD EPYC).", "r²SCAN single point with band energies, 2 runs (22 atoms, 128 k-points, spin-polarised): 17 s (bands at 8 k-points) and 25 s (bands at 53 k-points) on 16 vCPUs (AMD EPYC).", "Together these used 1.7 vCPU-hours."]}}